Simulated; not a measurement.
{"formula": "Cs2Sb3O(PO4)3", "space_group": "P-1", "property": "electric field gradients and quadrupole couplings", "method": {"name": "r²SCAN", "program": "dft", "known_error": "In our tests on 74 crystals, 83 quadrupole couplings of various elements lay typically 10% from the measured ones, and within 25% four times in five, though small ones can be far off."}, "notes": ["The gradients are for atoms at rest. Vzz is the tensor's principal value of largest size. A coupling is the size of eQVzz/h, for the isotope's tabulated quadrupole moment Q (Stone, IAEA, INDC(NDS)-0833, 2021). A site's number counts its element's sites in the structure's order.", "Spin–orbit coupling is left out, which can move the gradients at and beside Sb. In our tests it moved some heavy elements' by next to nothing, and Bi's in Bi₂Se₃ by over half.", "The remaining notes are on the crystal's structure and ground state.", "The gap in r²SCAN is typically 20 to 30% too narrow, by our tests."], "caution": "Some of these results are doubtful; see the notes after them.", "structure": {"cell": {"a": 7.362, "b": 9.693, "c": 11.698, "alpha": 98.72, "beta": 105.05, "gamma": 109.04}, "sites": [["Cs", "2i", 0.0213, 0.1328, 0.2084], ["Cs", "2i", 0.3687, 0.6242, 0.5828], ["Sb", "2i", 0.0715, 0.4047, 0.8105], ["Sb", "2i", 0.3723, 0.1243, 0.6326], ["Sb", "2i", 0.4902, 0.7339, 0.9571], ["P", "2i", 0.0232, 0.2163, 0.5406], ["P", "2i", 0.3317, 0.5321, 0.1659], ["P", "2i", 0.3928, 0.9531, 0.1454], ["O", "2i", 0.0107, 0.3534, 0.6237], ["O", "2i", 0.0937, 0.1192, 0.6267], ["O", "2i", 0.1693, 0.535, 0.23], ["O", "2i", 0.1821, 0.2711, 0.4804], ["O", "2i", 0.193, 0.8765, 0.5479], ["O", "2i", 0.2457, 0.8886, 0.2095], ["O", "2i", 0.2469, 0.6104, 0.8159], ["O", "2i", 0.2675, 0.5621, 0.0398], ["O", "2i", 0.3329, 0.8695, 0.0092], ["O", "2i", 0.3493, 0.3797, 0.1606], ["O", "2i", 0.3947, 0.0532, 0.7867], ["O", "2i", 0.4295, 0.1218, 0.1533], ["O", "2i", 0.4612, 0.3428, 0.7514]], "relaxed_in": "r²SCAN", "starting_structure": "a measured one from the Crystallography Open Database"}, "values": {"sites": {"Cs1": {"Vzz_1e21_V_per_m2": 6.92, "asymmetry": 0.73, "isotope": "133Cs", "quadrupole_coupling_size_MHz": 0.574, "highest_NQR_line_MHz": 0.116}, "Cs2": {"Vzz_1e21_V_per_m2": 5.22, "asymmetry": 0.64, "isotope": "133Cs", "quadrupole_coupling_size_MHz": 0.433, "highest_NQR_line_MHz": 0.089}, "Sb1": {"Vzz_1e21_V_per_m2": -36.7, "asymmetry": 0.34, "Vzz_axis": "at 37° to its shortest bond (to O)", "isotope": "121Sb", "quadrupole_coupling_size_MHz": 482, "highest_NQR_line_MHz": 141}, "Sb2": {"Vzz_1e21_V_per_m2": -35.7, "asymmetry": 0.13, "Vzz_axis": "at 46° to its shortest bond (to O)", "isotope": "121Sb", "quadrupole_coupling_size_MHz": 469, "highest_NQR_line_MHz": 140}, "Sb3": {"Vzz_1e21_V_per_m2": -41.0, "asymmetry": 0.19, "Vzz_axis": "at 20° to its shortest bond (to O)", "isotope": "121Sb", "quadrupole_coupling_size_MHz": 539, "highest_NQR_line_MHz": 160}, "P1": {"Vzz_1e21_V_per_m2": -3.45, "asymmetry": 0.79}, "P2": {"Vzz_1e21_V_per_m2": 2.75, "asymmetry": 0.87}, "P3": {"Vzz_1e21_V_per_m2": -4.1, "asymmetry": 0.57}, "O1": {"Vzz_1e21_V_per_m2": 10.2, "asymmetry": 0.56, "isotope": "17O", "quadrupole_coupling_size_MHz": 6.34, "highest_NQR_line_MHz": 1.8}, "O2": {"Vzz_1e21_V_per_m2": 9.89, "asymmetry": 0.82, "isotope": "17O", "quadrupole_coupling_size_MHz": 6.12, "highest_NQR_line_MHz": 1.67}, "O3": {"Vzz_1e21_V_per_m2": 10.9, "asymmetry": 0.47, "isotope": "17O", "quadrupole_coupling_size_MHz": 6.75, "highest_NQR_line_MHz": 1.95}, "O4": {"Vzz_1e21_V_per_m2": 7.7, "asymmetry": 0.32, "isotope": "17O", "quadrupole_coupling_size_MHz": 4.77, "highest_NQR_line_MHz": 1.4}, "O5": {"Vzz_1e21_V_per_m2": 9.66, "asymmetry": 0.39, "isotope": "17O", "quadrupole_coupling_size_MHz": 5.98, "highest_NQR_line_MHz": 1.74}, "O6": {"Vzz_1e21_V_per_m2": 7.39, "asymmetry": 0.14, "isotope": "17O", "quadrupole_coupling_size_MHz": 4.57, "highest_NQR_line_MHz": 1.37}, "O7": {"Vzz_1e21_V_per_m2": 9.65, "asymmetry": 0.72, "isotope": "17O", "quadrupole_coupling_size_MHz": 5.97, "highest_NQR_line_MHz": 1.65}, "O8": {"Vzz_1e21_V_per_m2": 8.13, "asymmetry": 0.35, "isotope": "17O", "quadrupole_coupling_size_MHz": 5.03, "highest_NQR_line_MHz": 1.48}, "O9": {"Vzz_1e21_V_per_m2": 9.65, "asymmetry": 0.66, "isotope": "17O", "quadrupole_coupling_size_MHz": 5.97, "highest_NQR_line_MHz": 1.67}, "O10": {"Vzz_1e21_V_per_m2": 8.31, "asymmetry": 0.39, "isotope": "17O", "quadrupole_coupling_size_MHz": 5.15, "highest_NQR_line_MHz": 1.5}, "O11": {"Vzz_1e21_V_per_m2": 10.1, "asymmetry": 0.73, "isotope": "17O", "quadrupole_coupling_size_MHz": 6.24, "highest_NQR_line_MHz": 1.72}, "O12": {"Vzz_1e21_V_per_m2": 10.3, "asymmetry": 0.29, "isotope": "17O", "quadrupole_coupling_size_MHz": 6.38, "highest_NQR_line_MHz": 1.89}, "O13": {"Vzz_1e21_V_per_m2": 9.81, "asymmetry": 0.44, "isotope": "17O", "quadrupole_coupling_size_MHz": 6.07, "highest_NQR_line_MHz": 1.76}}}, "ground_state": {"method": "r²SCAN", "program": "dft", "energy_above_hull_meV_per_atom": 0, "magnetic_order": "none"}, "notes_on_the_results": {"notes": ["By Löwdin's projections, Sb1's p orbital along the axis of Vzz holds 0.76 electrons, and the two across it 0.48 each on average; Sb2's p orbital along the axis of Vzz holds 0.78 electrons, and the two across it 0.48 each on average; Sb3's p orbital along the axis of Vzz holds 0.77 electrons, and the two across it 0.50 each on average. These counts move charge from anions to cations, so they compare only between sites with like neighbours, and to about 0.03 electron. In our tests such counts followed large changes of a gradient, but not always those of about 10%.", "Where the asymmetry is near 1, Vzz's sign and axis say little."]}, "run_times": {"this_property": ["r²SCAN single point with electric field gradients (42 atoms, 60 k-points): 35 s on 16 vCPUs (AMD EPYC).", "r²SCAN single point (42 atoms, 60 k-points): 44 s on 16 vCPUs (AMD EPYC).", "Together these used 21 vCPU-minutes."]}}